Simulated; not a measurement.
{"property": "hyperfine couplings of a paramagnetic defect, as ESR and ENDOR would see them", "host": "orthorhombic Si₂N₂O", "formula": "Si2N2O", "defect": "B on a site of Si next to P on a site of Si", "symbol": "B_Si–P_Si", "charge": -1, "spin_S": "1/2", "method": "Every coupling is calculated by DFT, and not measured, in the plane-wave PAW program VASP 6.6.1 (a patched build), with the tensors as in Szász, Hornos, Marsman and Gali (Phys. Rev. B 88, 075202). Each is under its method's name: the screened hybrid HSE06; DD-PBE0, an unscreened hybrid with a share of 1/ε∞ = 0.311 of exact exchange (with ε∞ from r²SCAN in our DFT code); the meta-GGA r²SCAN; or the GGA PBEsol. With less exact exchange a trapped carrier tends to spread further. The cell has 160 sites, on r²SCAN's lattice from our DFT code, with the Γ point alone, a cutoff of 400 eV and the PAW files B, N, O, P_GW and Si_GW. The starting structure and the spin came from an earlier search over sites, shapes and spins, in r²SCAN and HSE06 in our DFT code. HSE06 relaxed it at that spin, aiming at forces under 0.05 eV/Å. Each method was then made self-consistent at that one structure and spin, from HSE06's orbitals. The contact term includes VASP's perturbative term for the core's polarisation at B, N and O, which VASP finds with a GGA's potential in every method. It leaves out the frozen core's polarisation at P and Si. The calculation is scalar-relativistic, with no spin–orbit coupling, and so has no g shift and no orbital term. It has no vibrations either. Nuclear spins, moments and abundances are from EasySpin's table, after Stone (IAEA INDC(NDS)-0658 and 0650).", "lab_check": "For nuclei other than transition-metal guests' own, the method passed its check against 73 measured couplings of 45 centres: HSE06's median error in a coupling's size was 7%, with 65 within 30%. DD-PBE0's was 7%, r²SCAN's 10% and PBEsol's 19%. HSE06's median error in 16 measured quadrupole couplings' sizes was 8%, and 58 of 71 centres had the point group of their source's model. Signs weren't checked, and many of the measured values were read from abstracts or from others' tables. Another 8 measured centres have no finished calculation.", "known_error": "In tests in HSE06 on a few centres, the largest coupling of the atom with the most spin changed by up to 7% in a cell twice as large (5 centres, in SiC, AlN, Si₃N₄ and HfO₂), by up to 3% with a higher cutoff and finer grids (9 centres), and by under 1% when relaxed further (10). In the first two of those tests, weaker couplings changed by up to 11% and 6%. All of those were at the Γ point. For five more centres in smaller cells of InGaZnO₄, In₂O₃ and ZnO, three of them at a mean-value point, the higher cutoff and finer grids changed none by over 4%. In narrower gaps the spin reaches further, and the errors are larger: for Se⁺ in Si, in PBEsol, 512 sites on a mesh changed the nearest Si's coupling by about 20%, and a weaker one by over a factor of two. Each PAW file was tested on a few small radicals or free ions, against all-electron X2C in PySCF in the same functional, with the coupling's operator by our own code. Each isotope below has VASP's error in a for the worst test with s-like spin, and for the worst with pure p or d spin, whose a comes from polarisation alone, where there was such a test. Those errors are percentages of the all-electron HSE06 value, and a positive one lies on the side away from zero. With p or d spin, much of r²SCAN's and PBEsol's difference from HSE06 in a is this error in the core's treatment, so b and the atoms' spins compare the functionals more fairly. The field gradients weren't tested in that way. Quadrupole couplings of B, Zn, Ga, Ge and In may be somewhat off. Searching 61 defects again, with three times the random moves, found a lower state at 7 of their 183 stable charges (4%).", "definitions": "Couplings are for H = S·A·I, with the state's whole spin S, and include the sign of the isotope's magnetic moment. The isotropic part a is the contact term. The axial part b is half of the dipolar principal value of largest size, so an axial tensor has a + 2b along its axis and a − b across it. At g = 2, 28.0 MHz splits a line by 1 mT. Vzz is the electric field gradient's principal value of largest size, and η is |Vxx − Vyy|/|Vzz|. In the methods other than HSE06, b and Vzz are from the principal values whose axes lie nearest to HSE06's. An atom's spin is the net spin, in electrons, of all the space that is nearer to it than to any other atom, so a vacancy's is shared among its neighbours. The parts by angular momentum are those within its PAW sphere, which misses much of a diffuse orbital and can take in some of a neighbour's. Places are in Å from the defect's middle. They and the axes are in the Cartesian frame of the primitive cell below. A small v is a vacancy.", "notes": ["In the search this charge was never the lowest, at any Fermi level in the gap, so it would be seen only out of equilibrium, as after light or irradiation."], "structure_in_HSE06": {"in_words": "One B lies on a 4-fold site of Si, with 1 O at 1.47 Å and 3 N at 1.57 to 1.59 Å. One P lies on a 4-fold site of Si, with 1 O at 1.65 Å and 3 N at 1.68 to 1.74 Å. Those two atoms are 3.03 Å apart.", "atoms_as_element_x_y_z_spin": ["B 0.67 -1.36 -0.12 0.06", "P -0.67 1.36 0.12 0.41", "O 2.09 -1.05 0.11 0.00", "N 0.30 -1.44 -1.64 0.00", "N 0.28 -2.71 0.62 0.01", "N -0.17 -0.19 0.55 0.12", "O -2.22 1.87 -0.09 0.11", "N 0.28 2.69 0.67 0.07", "N -0.26 1.32 -1.57 0.00"]}, "spin_on_all_atoms_by_element": {"HSE06": {"B": 0.06, "N": 0.27, "O": 0.14, "P": 0.41, "Si": 0.12}, "DD-PBE0": {"B": 0.06, "N": 0.27, "O": 0.14, "P": 0.42, "Si": 0.12}, "r²SCAN": {"B": 0.06, "N": 0.26, "O": 0.14, "P": 0.41, "Si": 0.12}, "PBEsol": {"B": 0.06, "N": 0.28, "O": 0.14, "P": 0.39, "Si": 0.14}}, "isotopes": {"³¹P": {"I": "1/2", "γ/2π_MHz/T": 17.251, "natural_abundance_percent": 100.0, "tests_on_radicals": {"with s-like spin": {"all_electron_a_in_HSE06_MHz": 1159, "VASP's_error_percent": {"HSE06": 2, "r²SCAN": -4, "PBEsol": 3}}, "with pure p spin": {"all_electron_a_in_HSE06_MHz": 131, "VASP's_error_percent": {"HSE06": 14, "r²SCAN": -21, "PBEsol": 31}}, "VASP's_error_in_b_in_HSE06_percent": -1}}, "¹¹B": {"I": "3/2", "γ/2π_MHz/T": 13.663, "Q_barn": 0.04059, "natural_abundance_percent": 80.1, "tests_on_radicals": {"with s-like spin": {"all_electron_a_in_HSE06_MHz": 375, "VASP's_error_percent": {"HSE06": 1, "r²SCAN": 2, "PBEsol": 4}}, "with pure p spin": {"all_electron_a_in_HSE06_MHz": -22.0, "VASP's_error_percent": {"HSE06": 99, "r²SCAN": -81, "PBEsol": 5}}, "VASP's_error_in_b_in_HSE06_percent": 2}}, "¹⁷O": {"I": "5/2", "γ/2π_MHz/T": -5.774, "Q_barn": -0.0256, "natural_abundance_percent": 0.038, "tests_on_radicals": {"with s-like spin": {"all_electron_a_in_HSE06_MHz": -275, "VASP's_error_percent": {"HSE06": 3, "r²SCAN": 15, "PBEsol": 6}}, "with pure p spin": {"all_electron_a_in_HSE06_MHz": -58.8, "VASP's_error_percent": {"HSE06": 5, "r²SCAN": 69, "PBEsol": 19}}, "VASP's_error_in_b_in_HSE06_percent": 2}}, "¹⁴N": {"I": "1", "γ/2π_MHz/T": 3.078, "Q_barn": 0.02044, "natural_abundance_percent": 99.632, "tests_on_radicals": {"with s-like spin": {"all_electron_a_in_HSE06_MHz": 127, "VASP's_error_percent": {"HSE06": 2, "r²SCAN": 13, "PBEsol": 5}}, "with pure p spin": {"all_electron_a_in_HSE06_MHz": 26.2, "VASP's_error_percent": {"HSE06": 6, "r²SCAN": 67, "PBEsol": 22}}, "VASP's_error_in_b_in_HSE06_percent": 3}}, "²⁹Si": {"I": "1/2", "γ/2π_MHz/T": -8.465, "natural_abundance_percent": 4.6832, "tests_on_radicals": {"with s-like spin": {"all_electron_a_in_HSE06_MHz": -416, "VASP's_error_percent": {"HSE06": 1, "r²SCAN": -5, "PBEsol": 2}}, "with pure p spin": {"all_electron_a_in_HSE06_MHz": -145, "VASP's_error_percent": {"HSE06": 3, "r²SCAN": -15, "PBEsol": 8}}, "VASP's_error_in_b_in_HSE06_percent": -1}}}, "about_the_shells": "No symmetry was imposed on the runs. The approximate point group has those of the crystal's operations that keep the nearby atoms within 0.07 Å (0.2 Å in a flexible network, if its bonds match), and the main spins and their couplings within 15%, in HSE06 or on a mesh if one was run. Spins and tensors are averaged over it, since the supercell and its k-point often have less symmetry than the defect. Where they split like nuclei by more than that, the group found is too low. A shell is the nuclei of one element that lie about as far from the defect's middle and whose principal values match within about 5% of the largest, by symmetry or by chance. Its values are their mean, and its place, neighbours and axis are those of one of them. Only the defect's own atoms, those with the most spin and the most strongly coupled are given, and none that lies nearly as close to the defect's image in the next cell. The values are for one frozen structure, whose spin can be gathered on fewer atoms than ESR finds. A real centre that hops or tunnels between like distortions shows their average, and one on another of the host's sites may differ.", "approximate_point_group": "C1", "shells": [{"nucleus": "³¹P", "count": 1, "role": "the defect's own and the one with the most spin in HSE06", "place_Å": "-0.67 1.36 0.12", "neighbours": "1 O at 1.65 Å and 3 N at 1.68 to 1.74 Å", "spin_on_each_atom": {"HSE06": 0.415, "DD-PBE0": 0.419, "r²SCAN": 0.412, "PBEsol": 0.385}, "spin_in_its_sphere_in_HSE06": {"s": 0.072, "p": 0.145, "d": 0.069}, "isotropic_a_MHz": {"HSE06": 1610, "DD-PBE0": 1614, "r²SCAN": 1622, "PBEsol": 1570}, "axial_b_MHz": {"HSE06": 123, "DD-PBE0": 125, "r²SCAN": 123, "PBEsol": 109}, "principal_values_in_HSE06_MHz": [1855, 1491, 1484], "axis_of_b_in_HSE06": "-0.38 0.02 0.93"}, {"nucleus": "¹¹B", "count": 1, "role": "the defect's own", "place_Å": "0.67 -1.36 -0.12", "from_the_nearest_atom_with_the_most_spin_Å": 3.03, "neighbours": "1 O at 1.47 Å and 3 N at 1.57 to 1.59 Å", "spin_on_each_atom": {"HSE06": 0.056, "DD-PBE0": 0.056, "r²SCAN": 0.06, "PBEsol": 0.056}, "spin_in_its_sphere_in_HSE06": {"s": 0.014, "p": 0.038}, "isotropic_a_MHz": {"HSE06": 69.8, "DD-PBE0": 69.4, "r²SCAN": 79.5, "PBEsol": 69.6}, "core's_part_of_a_in_HSE06_MHz": -5.45, "axial_b_MHz": {"HSE06": 6.12, "DD-PBE0": 6.1, "r²SCAN": 6.52, "PBEsol": 5.97}, "principal_values_in_HSE06_MHz": [82.0, 63.8, 63.6], "axis_of_b_in_HSE06": "-0.53 0.72 0.45", "quadrupole_coupling_eQVzz/h_MHz": {"HSE06": -0.25, "DD-PBE0": -0.25, "r²SCAN": -0.25, "PBEsol": -0.24}, "η_in_HSE06": 0.84}, {"nucleus": "¹⁷O", "count": 1, "place_Å": "-2.22 1.87 -0.09", "from_the_nearest_atom_with_the_most_spin_Å": 1.65, "neighbours": "1 Si at 1.63 Å and 1 P at 1.65 Å", "spin_on_each_atom": {"HSE06": 0.11, "DD-PBE0": 0.111, "r²SCAN": 0.108, "PBEsol": 0.109}, "spin_in_its_sphere_in_HSE06": {"s": 0.014, "p": 0.065}, "isotropic_a_MHz": {"HSE06": -127, "DD-PBE0": -128, "r²SCAN": -131, "PBEsol": -124}, "core's_part_of_a_in_HSE06_MHz": 9.88, "axial_b_MHz": {"HSE06": -14.7, "DD-PBE0": -14.9, "r²SCAN": -14.7, "PBEsol": -13.9}, "principal_values_in_HSE06_MHz": [-157, -113, -112], "axis_of_b_in_HSE06": "0.56 -0.43 0.71", "quadrupole_coupling_eQVzz/h_MHz": {"HSE06": -7.16, "DD-PBE0": -7.21, "r²SCAN": -6.95, "PBEsol": -6.77}, "η_in_HSE06": 0.44}, {"nucleus": "¹⁴N", "count": 1, "place_Å": "-0.17 -0.19 0.55", "from_the_nearest_atom_with_the_most_spin_Å": 1.68, "neighbours": "1 B at 1.59 Å, 1 P at 1.68 Å and 1 Si at 1.74 Å", "spin_on_each_atom": {"HSE06": 0.12, "DD-PBE0": 0.12, "r²SCAN": 0.12, "PBEsol": 0.12}, "spin_in_its_sphere_in_HSE06": {"s": 0.026, "p": 0.066}, "isotropic_a_MHz": {"HSE06": 82.0, "DD-PBE0": 82.4, "r²SCAN": 84.8, "PBEsol": 80.4}, "core's_part_of_a_in_HSE06_MHz": -3.78, "axial_b_MHz": {"HSE06": 5.76, "DD-PBE0": 5.77, "r²SCAN": 5.79, "PBEsol": 5.63}, "principal_values_in_HSE06_MHz": [93.5, 76.7, 75.9], "axis_of_b_in_HSE06": "-0.48 0.86 0.18", "quadrupole_coupling_eQVzz/h_MHz": {"HSE06": -2.22, "DD-PBE0": -2.24, "r²SCAN": -2.13, "PBEsol": -2.08}, "η_in_HSE06": 0.59}, {"nucleus": "²⁹Si", "count": 1, "place_Å": "0.63 4.23 -0.07", "from_the_nearest_atom_with_the_most_spin_Å": 3.16, "neighbours": "1 O at 1.63 Å and 3 N at 1.71 to 1.74 Å", "spin_on_each_atom": {"HSE06": 0.021, "DD-PBE0": 0.02, "r²SCAN": 0.021, "PBEsol": 0.023}, "spin_in_its_sphere_in_HSE06": {"s": 0.006, "p": 0.009, "d": 0.002}, "isotropic_a_MHz": {"HSE06": -60.9, "DD-PBE0": -58.8, "r²SCAN": -64.2, "PBEsol": -69.5}, "axial_b_MHz": {"HSE06": -3.58, "DD-PBE0": -3.56, "r²SCAN": -3.65, "PBEsol": -3.63}, "principal_values_in_HSE06_MHz": [-68.0, -57.4, -57.1], "axis_of_b_in_HSE06": "-0.15 0.83 -0.54"}, {"nucleus": "¹⁴N", "count": 1, "place_Å": "0.28 2.69 0.67", "from_the_nearest_atom_with_the_most_spin_Å": 1.73, "neighbours": "1 P at 1.73 Å and 2 Si at 1.73 to 1.74 Å", "spin_on_each_atom": {"HSE06": 0.074, "DD-PBE0": 0.075, "r²SCAN": 0.072, "PBEsol": 0.073}, "spin_in_its_sphere_in_HSE06": {"s": 0.015, "p": 0.032}, "isotropic_a_MHz": {"HSE06": 47.2, "DD-PBE0": 47.0, "r²SCAN": 48.8, "PBEsol": 47.8}, "core's_part_of_a_in_HSE06_MHz": -1.66, "axial_b_MHz": {"HSE06": 2.78, "DD-PBE0": 2.82, "r²SCAN": 2.74, "PBEsol": 2.59}, "principal_values_in_HSE06_MHz": [52.8, 44.5, 44.3], "axis_of_b_in_HSE06": "0.80 0.60 -0.04", "quadrupole_coupling_eQVzz/h_MHz": {"HSE06": -2.84, "DD-PBE0": -2.86, "r²SCAN": -2.75, "PBEsol": -2.67}, "η_in_HSE06": 0.66}, {"nucleus": "¹⁴N", "count": 1, "place_Å": "-0.22 1.32 3.12", "from_the_nearest_atom_with_the_most_spin_Å": 3.03, "neighbours": "3 Si at 1.71 to 1.75 Å", "spin_on_each_atom": {"HSE06": 0.049, "DD-PBE0": 0.049, "r²SCAN": 0.049, "PBEsol": 0.05}, "spin_in_its_sphere_in_HSE06": {"s": 0.005, "p": 0.016}, "isotropic_a_MHz": {"HSE06": 17.2, "DD-PBE0": 17.2, "r²SCAN": 19.0, "PBEsol": 17.8}, "core's_part_of_a_in_HSE06_MHz": -0.97, "axial_b_MHz": {"HSE06": 1.48, "DD-PBE0": 1.51, "r²SCAN": 1.57, "PBEsol": 1.41}, "principal_values_in_HSE06_MHz": [20.2, 15.8, 15.7], "axis_of_b_in_HSE06": "0.59 0.03 0.80", "quadrupole_coupling_eQVzz/h_MHz": {"HSE06": -2.36, "DD-PBE0": -2.38, "r²SCAN": -2.25, "PBEsol": -2.2}, "η_in_HSE06": 0.15}, {"nucleus": "²⁹Si", "count": 1, "place_Å": "-0.64 1.47 4.77", "from_the_nearest_atom_with_the_most_spin_Å": 4.65, "neighbours": "1 O at 1.63 Å and 3 N at 1.71 to 1.73 Å", "spin_on_each_atom": {"HSE06": 0.008, "DD-PBE0": 0.008, "r²SCAN": 0.009, "PBEsol": 0.01}, "spin_in_its_sphere_in_HSE06": {"s": 0.001, "p": 0.003, "d": 0.001}, "isotropic_a_MHz": {"HSE06": -13.8, "DD-PBE0": -13.1, "r²SCAN": -15.1, "PBEsol": -17.0}, "axial_b_MHz": {"HSE06": -1.36, "DD-PBE0": -1.33, "r²SCAN": -1.46, "PBEsol": -1.48}, "principal_values_in_HSE06_MHz": [-16.5, -12.6, -12.4], "axis_of_b_in_HSE06": "-0.68 0.03 0.74"}], "agreement_between_methods": {"about": "Each is against HSE06. The overlap is 1 − Σ|s − s′|/Σ(|s| + |s′|) over all atoms, and is 1 where their spins are the same. The counts and the mean are over the shells above that have a principal value of 5 MHz or more in HSE06, and the mean is of the changes' sizes, in the principal value whose axis lies nearest to that of HSE06's largest.", "DD-PBE0": {"overlap_of_the_atoms'_spins": 0.99, "shells_with_the_same_sign_of_a": "8 of 8", "same_strongest_shell": true, "mean_change_in_the_largest_principal_value_percent": 1}, "r²SCAN": {"overlap_of_the_atoms'_spins": 0.99, "shells_with_the_same_sign_of_a": "8 of 8", "same_strongest_shell": true, "mean_change_in_the_largest_principal_value_percent": 6}, "PBEsol": {"overlap_of_the_atoms'_spins": 0.97, "shells_with_the_same_sign_of_a": "8 of 8", "same_strongest_shell": true, "mean_change_in_the_largest_principal_value_percent": 6}}, "host_crystal": {"space_group": "Cmc2_1", "primitive_cell_Å": ["0.0000 0.0000 4.8559", "4.4423 2.7505 0.0000", "-4.4423 2.7505 0.0000"], "supercell_matrix": [[-2, 2, 1], [-2, -2, -1], [0, -2, 1]], "nearest_image_Å": 13.5}, "run_times": ["a rough start in PBEsol or PBEsol+U, an HSE06 relaxation, and the couplings in HSE06 and then in the three other methods, in VASP (160 atoms): 4,024 s on 16 vCPUs (Intel Xeon)."]}